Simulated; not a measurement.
{"formula": "Mg2VGa3", "space_group": "Cmcm", "property": "electric field gradients and quadrupole couplings", "method": {"name": "r²SCAN", "program": "dft", "known_error": "In our tests on 74 crystals, none a known magnet or with a U, 83 quadrupole couplings lay typically 10% from the measured ones, but small ones can be far off, and in four salts with nearly degenerate d orbitals Fe's Mössbauer splittings were mostly 1.6 to 3 times too large."}, "notes": ["The gradients are for atoms at rest. Vzz is the tensor's principal value of largest size. A coupling is the size of eQVzz/h, for the isotope's tabulated quadrupole moment Q (Stone, IAEA, INDC(NDS)-0833, 2021). A site's number counts its element's sites in the structure's order.", "The gradients are those of the magnetic state, whose order, uneven filling of the orbitals or slight distortion can give a site a gradient or an asymmetry that the structure's symmetry forbids. Where it makes a site's atoms differ, the largest is given. An NQR line leaves out the hyperfine field of that order, which would split it.", "The remaining notes are on the crystal's structure and ground state.", "r²SCAN can give a metal moments that are too large, or that the real one lacks, and can choose the wrong order."], "caution": "Some of these results are doubtful; see the notes after them.", "values": {"sites": {"Mg": {"Vzz_1e21_V_per_m2": 0.97, "asymmetry": 0.18, "isotope": "25Mg", "quadrupole_coupling_size_MHz": 4.66, "highest_NQR_line_MHz": 1.39}, "V": {"Vzz_1e21_V_per_m2": -0.9, "asymmetry": 0.43, "isotope": "51V", "quadrupole_coupling_size_MHz": 1.13, "highest_NQR_line_MHz": 0.238}, "Ga1": {"Vzz_1e21_V_per_m2": -12.3, "asymmetry": 0.14, "Vzz_axis": "towards a neighbouring V", "isotope": "69Ga", "quadrupole_coupling_size_MHz": 50.7, "highest_NQR_line_MHz": 25.4}, "Ga2": {"Vzz_1e21_V_per_m2": -12.5, "asymmetry": 0.05, "Vzz_axis": "towards a neighbouring V", "isotope": "69Ga", "quadrupole_coupling_size_MHz": 51.7, "highest_NQR_line_MHz": 25.9}}}, "structure": {"cell": {"a": 5.401, "b": 8.997, "c": 8.6}, "sites": [["Mg", "8f", 0, 0.323, 0.0684], ["V", "4c", 0, 0.8378, 0.25], ["Ga", "4a", 0, 0, 0], ["Ga", "8g", 0.2373, 0.5881, 0.25]], "relaxed_in": "r²SCAN", "starting_structure": "a guess, made by putting other elements into another crystal's structure, and relaxing or resizing it with learned potentials"}, "ground_state": {"method": "r²SCAN", "program": "dft", "energy_above_hull_meV_per_atom": 9, "magnetic_order": "antiferromagnetic"}, "notes_on_the_results": {"notes": ["By Löwdin's projections, Ga1's p orbital along the axis of Vzz holds 1.08 electrons, and the two across it 0.81 each on average; Ga2's p orbital along the axis of Vzz holds 1.08 electrons, and the two across it 0.83 each on average. These counts move charge from anions to cations, so they compare only between sites with like neighbours, and to about 0.03 electron. In our tests such counts followed large changes of a gradient, but not always those of about 10%.", "At Mg and V, a coarser mesh of k-points may change the gradient by up to a quarter, or by 0.04 × 10²¹ V/m² where it is small."]}, "run_times": {"this_property": ["r²SCAN single point with electric field gradients, 2 runs (24 atoms, spin-polarised): 48 s (224 k-points) and 74 s (450 k-points) on 16 vCPUs (AMD EPYC).", "r²SCAN single point (24 atoms, 240 k-points, spin-polarised): 49 s on 16 vCPUs (AMD EPYC).", "Together these used 46 vCPU-minutes."]}}